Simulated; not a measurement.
{"formula": "Zr2Cr4Si3C3", "space_group": "C2/c", "property": "magnetic ground state among collinear orders", "method": {"name": "r²SCAN", "program": "dft", "known_error": "On metals of V to Ni other than oxides and halides in our tests, it told rightly whether a magnet has a net moment or is an antiferromagnet in 82 of 96, made strong magnets' net moments 14% too large on average, and gave moments to 13 of 22 that have no magnetic order. Its competing phases and elements may have used any of our builds. Put on one zero, their energies agreed within 0.13 meV per atom in nine of ten, but about one magnetic run in fifty ended in another state."}, "notes": ["The moments are spins alone, and a site's is that within a sphere whose radius is about 0.4 of its atom's shortest bond.", "A label such as Cr1 counts that element's sites, in the structure's order.", "r²SCAN puts the magnetic metals Cr, Fe and Co too low in energy beside many of their compounds, so one that has been made can seem unstable, most of all where that element is among its competing phases.", "Plain r²SCAN's moments in the antiferromagnetic metals that we tested were about right where the measured ones are large, but 1 to 2 μB too high where those are about 2 μB or less. Plain r²SCAN also gives moments, small or large, to many metals that have no magnetic order."], "caution": "Some of these results are doubtful; see the notes after them.", "values": {"magnetic_order": "antiferromagnetic", "kind_of_order_is_decided_in_this_method": true, "net_moment_μB_per_formula_unit": 0.0, "site_moments_μB": {"Cr1": [1.23, -1.23], "Cr2": [1.22, -1.22]}, "list_of_orders": [{"order": "the ground state's order (spins opposed in all of the Cr1–Cr1 pairs at 2.63 Å, all of the Cr2–Cr2 pairs at 2.63 Å, all of the Cr1–Cr2 pairs at 2.65 Å and all at 4.20 Å)", "energy_meV_per_magnetic_atom": -55}, {"order": "spins opposed in all of the Cr1–Cr1 pairs at 2.63 Å, all of the Cr2–Cr2 pairs at 2.63 Å, all of the Cr1–Cr2 pairs at 2.65 Å and none at 4.20 Å (0.8 μB on Cr)", "energy_meV_per_magnetic_atom": -15.3}, {"order": "spins opposed in none of the Cr1–Cr1 pairs at 2.63 Å, all of the Cr2–Cr2 pairs at 2.63 Å, none of the Cr1–Cr2 pairs at 2.65 Å and all at 4.20 Å (0.7 μB on Cr)", "energy_meV_per_magnetic_atom": -12.0}, {"order": "parallel spins (0.3 μB on Cr)", "energy_meV_per_magnetic_atom": 0}]}, "structure": {"cell": {"a": 8.902, "b": 5.146, "c": 12.814, "beta": 103.46}, "sites": [["Zr", "8f", 0.0423, 0.0816, 0.8824], ["Cr", "8f", 0.1102, 0.4108, 0.0819], ["Cr", "8f", 0.2257, 0.4187, 0.4181], ["Si", "4e", 0, 0.4323, 0.25], ["Si", "8f", 0.2413, 0.1564, 0.2498], ["C", "4c", 0.25, 0.25, 0], ["C", "8f", 0.086, 0.2578, 0.4999]], "relaxed_in": "r²SCAN", "starting_structure": "a calculated one from the Open Quantum Materials Database"}, "ground_state": {"method": "r²SCAN", "program": "dft", "energy_above_hull_meV_per_atom": 51}, "notes_on_the_results": {"notes": ["By their coarse meshes of k-points, the list's energies can be several meV off.", "Spins are opposed in all of the Cr1–Cr1 pairs at 2.68 Å and in all of the Cr2–Cr2 pairs at 2.68 Å. The spins form alternating (001) layers, 2.0 to 4.2 Å apart.", "This is the lowest state found from 60 collinear starts. The list's distances and energies, per Cr, are from rougher runs with fewer k-points, on the structure relaxed from parallel spins. With the two compared states relaxed and with the full k-points, this state lies 69 meV per Cr below parallel spins. The list leaves out further states, from −10.5 up."]}}